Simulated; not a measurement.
{"formula": "TlPuV2O8", "space_group": "C2/m", "property": "magnetic ground state among collinear orders", "method": {"name": "r²SCAN", "program": "dft", "known_error": "On compounds of Ce, Yb and the actinides in our tests, it told rightly whether a magnet has a net moment or is an antiferromagnet in 29 of 41, and gave moments to 30 of 43 that have no magnetic order."}, "notes": ["The moments are spins alone, and a site's is that within a sphere whose radius is about 0.4 of its atom's shortest bond.", "A label such as O1 counts that element's sites, in the structure's order.", "The values with spin–orbit coupling rest on a further run, with no atom moved and the spins started along c. All the others leave it out. A small change in an actinide's spin doesn't show that the coupling matters little.", "A partly filled 5f shell has several states in r²SCAN, and a calculation can end in one that is up to 0.1 eV per atom above the lowest, with another gap and another ranking of the magnetic orders.", "The moments on plutonium are the spins alone, without the orbital moment, which opposes the spin and is usually as large or larger. The real moments on plutonium, and their order, may be quite different, or they may vanish.", "r²SCAN puts the filled 5f levels of plutonium too high and the empty ones too low, so the real gap may be much wider than r²SCAN's, as it was by 1.5 to 2 eV in our tests of three dioxides."], "caution": "Some of these results are doubtful; see the notes after them.", "values": {"magnetic_order": "ferromagnetic", "kind_of_order_is_decided_in_this_method": false, "net_moment_μB_per_formula_unit": 3.0, "magnetisation_T": 0.16, "site_moments_μB": {"Pu": 2.71, "O1": -0.03}, "with_spin_orbit": {"sizes_of_spin_moments_μB": {"Pu": 2.53}, "net_spin_moment_μB_per_formula_unit": 2.84}, "without_it_on_the_same_k_points": {"sizes_of_spin_moments_μB": {"Pu": 2.71}, "net_spin_moment_μB_per_formula_unit": 3.0}, "list_of_orders": null}, "structure": {"cell": {"a": 9.184, "b": 5.866, "c": 8.038, "beta": 92.65}, "sites": [["Tl", "2a", 0, 0, 0], ["Pu", "2c", 0, 0, 0.5], ["V", "4i", 0.3672, 0, 0.7136], ["O", "4i", 0.2258, 0, 0.5633], ["O", "4i", 0.3073, 0, 0.899], ["O", "8j", 0.0285, 0.2521, 0.3133]], "relaxed_in": "r²SCAN", "starting_structure": "a calculated one from the Alexandria database"}, "ground_state": {"method": "r²SCAN", "program": "dft", "energy_above_hull_meV_per_atom": 43}, "notes_on_the_results": {"notes": ["A run with spin–orbit coupling can settle in several states, so it was started both afresh and from the saved density of a run without the coupling. The start from the density gives the values with the coupling, since it ended 113 meV per Pu atom below the fresh start, which had a gap of 0.95 eV. These starts can't rule out a still lower state. Each run that read the density was on the DFT code, and its time includes a repeat of the run that saved it.", "The magnetic order is undecided, since the lowest states are too close to rank with confidence. One of them has opposed spins and no net moment, and the values are for another.", "This is the lowest state found from eight collinear starts. With the full k-points, and relaxed only where that promised a gain, the best other state lies within 0.1 meV per Pu of it. In the rougher runs, an opposed order has a gap in r²SCAN that is 0.18 eV wider than parallel spins'.", "The runs that ranked the magnetic orders may have filled the f orbitals differently, so the energies of the first, rougher runs aren't listed."]}}